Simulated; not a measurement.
{"formula": "Y2Zn5Ga3", "space_group": "P-4m2", "property": "plasma frequency and Fermi velocity", "method": {"name": "r²SCAN", "program": "The DFT code and BoltzTraP2 26.3.1", "known_error": "In our tests on 28 metals, its plasma frequencies missed the measured ones by 13% in the median and were mostly too high, most of all in the magnets Fe and FeSn, at 1.7 and 2.6 times the measured."}, "notes": ["BoltzTraP2 interpolated the bands from 760 irreducible k-points. The sums over the Fermi surface are at 300 K, without spin–orbit coupling. The plasma frequency is Drude's, unscreened. All electrons are taken to have one mean free path λ, which isn't calculated. Correlations that make electrons heavier are left out."], "structure": {"cell": {"a": 4.102, "c": 10.644}, "sites": [["Y", "2g", 0, 0.5, 0.2465], ["Zn", "1a", 0, 0, 0], ["Zn", "1b", 0.5, 0.5, 0], ["Zn", "1c", 0.5, 0.5, 0.5], ["Zn", "2g", 0, 0.5, 0.8686], ["Ga", "1d", 0, 0, 0.5], ["Ga", "2g", 0, 0.5, 0.6441]], "relaxed_in": "r²SCAN", "starting_structure": "a calculated one from the Alexandria database"}, "values": {"plasma_frequency_eV": 5.25, "rms_fermi_velocity_1e5_m_per_s": 7.94, "resistivity_times_mean_free_path_1e-16_ohm_m2": 15.0, "lowest_plasma_frequency_eV": 5.1, "highest_plasma_frequency_eV": 5.32, "resistivity_times_mean_free_path_along_best_axis_1e-16_ohm_m2": 14.4, "resistivity_times_mean_free_path_along_worst_axis_1e-16_ohm_m2": 16.2}, "ground_state": {"method": "r²SCAN", "program": "dft", "energy_above_hull_meV_per_atom": 42, "magnetic_order": "none"}, "notes_on_the_results": {"notes": ["The plasma frequency is 5.32 eV in the ab plane and 5.10 along c, with a root mean square of 5.25. On their own k-mesh, these sums have 0.30 states per eV and atom at the Fermi level.", "The resistivity times λ is 14.4 × 10⁻¹⁶ Ω m² in the ab plane and 16.2 along c, with a harmonic mean of 15.0.", "The remaining notes are on the crystal's structure and ground state.", "Another structure of this formula, one from Alexandria in space group Ibam, lies 36 meV per atom below the crystal."]}, "run_times": {"this_property": ["r²SCAN single point with band energies (10 atoms, 256 k-points, bands at 50 k-points): 30 s on 4 vCPUs (Intel Xeon).", "r²SCAN single point with band energies, 6 runs (10 atoms, 256 k-points): from 10 s (bands at 126 k-points) to 24 s (bands at 320 k-points) on 16 vCPUs (AMD EPYC), summing to 1.8 min.", "BoltzTraP2, band interpolation and Boltzmann transport, 4 runs (10 atoms, 6 bands): from 8 s (50 irreducible k-points) to 16 s (760 irreducible k-points) on 4 vCPUs (AMD EPYC), summing to 42 s.", "Together these used 33 vCPU-minutes."]}}